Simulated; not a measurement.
{"formula": "SrTe2F10", "space_group": "C2/c", "property": "point defect", "of": {"defect": "Ni on Te's site"}, "method": {"name": "r²SCAN+rVV10 supercell at one k-point, searched from several starting structures in PBEsol, corrected for its size, and set against HSE06's band edges", "program": "VASP 6.6.1, with our DFT code for the band edges and the permittivity, and pydefect 0.10.1 for the correction", "known_error": "Twenty-nine levels of Ti to Cu, nearly all in tetrahedral semiconductors, were 0.2 eV from measured ones on average, but both in gaps of over 3.5 eV were 0.8 too high; formation energies were 0.5 eV off for Schottky and Frenkel pairs, nearly all in halides, and a like calculation of neutral oxygen vacancies was 0.8 eV off."}, "notes": ["Charges from 0 to −4 were calculated, in a supercell of 78 atoms whose images lie 9.8 Å apart. There, at one mean-value k-point, away from Γ, VASP relaxed 19 defect structures with PBEsol, and then, with r²SCAN+rVV10, the best at each charge that the defect held. A relaxation stops, often at its first step in the second functional, once it is predicted to gain under 4 meV more in the first or 8 meV in the second, and that gain is counted. One that runs out of steps may have up to 50 meV left. The size correction (after Kumagai and Oba) uses a static permittivity of 7.6 to 13.2 by axis.", "Only the nearest neighbours are listed, so longer bonds may be left out.", "The remaining notes are on the crystal's structure and ground state.", "The gap of a halide in r²SCAN+rVV10 is typically 25 to 35% too narrow, by our tests."], "caution": "Some of these results are doubtful; see the notes after them.", "values": {"stable_charges": null, "transition_levels": null, "formation_energy_with_fermi_level_at_valence_band_top_eV": null, "formation_energy_with_fermi_level_in_mid_gap_eV": null}, "structure": {"cell": {"a": 16.938, "b": 4.642, "c": 9.758, "beta": 110.91}, "sites": [["Sr", "4e", 0, 0.0509, 0.25], ["Te", "8f", 0.1578, 0.4648, 0.5598], ["F", "8f", 0.0587, 0.251, 0.5502], ["F", "8f", 0.0692, 0.4181, 0.8636], ["F", "8f", 0.1055, 0.2657, 0.1567], ["F", "8f", 0.1653, 0.1006, 0.4532], ["F", "8f", 0.2019, 0.2629, 0.7459]], "relaxed_in": "r²SCAN+rVV10", "starting_structure": "a calculated one from the Open Quantum Materials Database"}, "ground_state": {"method": "r²SCAN+rVV10", "program": "our DFT code", "energy_above_hull_meV_per_atom": 0, "magnetic_order": "none"}, "notes_on_the_results": {"notes": ["The band edges are HSE06's, by our DFT code, 6.6 eV apart. Aligned by the mean electrostatic potential, HSE06's valence-band top lies 0.64 eV below r²SCAN+rVV10's, and its conduction-band bottom 0.41 eV above r²SCAN+rVV10's, whose gap is 5.51 eV with the supercell's settings. These values leave out spin–orbit coupling, which narrows the ground state's gap by 0.10 eV. Unless it is said below, a deep level stays put while those edges move, so its depth changes by that edge's shift.", "The defect's levels aren't settled, since at a charge of 0, −3 and −4 a run didn't finish or didn't settle.", "The study goes on without counting those runs of the defect, so none of the numbers below is settled. That leaves no calculated state at a charge of −3 and −4, though one there may be stable. It may lie far lower, so any formation energy below may be far too high, and any charge beyond those that were calculated is a guess. As the Fermi level rises through the gap, the defect's charge goes from 0 to −1, then −2. (0/−1) lies 0.88 eV above the valence-band top and 5.68 eV below the conduction-band bottom. (−1/−2) lies 2.99 eV above the valence-band top and 3.56 eV below the conduction-band bottom.", "At a charge of −2, with two unpaired electrons and 89% of the atoms' spin on one Ni, it has 5 F at 1.93 to 2.04 Å, where Te had 5 F at 1.92 to 2.04 Å, and lies 0.5 Å off the site. At a charge of −1, with one unpaired electron and 82% of the atoms' spin on one Ni, it has 5 F at 1.79 to 1.92 Å, where Te had 5 F at 1.92 to 2.04 Å, and lies 0.5 Å off the site. At a charge of 0, it has 5 F at 1.75 to 1.81 Å, where Te had 5 F at 1.92 to 2.04 Å, and lies 0.5 Å off the site.", "Formation energy, not settled: 0.75 eV with the Fermi level in mid-gap (3.43 eV at the valence-band top and −5.81 eV at the conduction-band bottom), under the conditions of growth that favour the defect most, with chemical potentials, counted from the elements at 0 K, of −2.86 eV for Ni and −3.66 eV for Te, in equilibrium with solid SrF₂ from the Materials Project, solid NiF₂ from the Materials Project and solid TeF₆ from the Materials Project. Where the energy is below zero, the defect would form until it had moved the Fermi level.", "At a charge of −1 the defect can capture an electron from the conduction-band bottom, which frees 3.56 eV. Its luminescence isn't settled, since its levels aren't, so these numbers are only for information. The atoms then move, by 4.0 amu^½ Å in mass-weighted distance, and give 1.79 eV to phonons, so the emission peaks at 1.77 eV. Of that relaxation, 0.62 eV is the correction for the cell's size, mostly for the ions' polarisation beyond it. The motion and its forces are only those within the cell. By the forces that set off that motion, the phonons' mean energy is 61 meV, and so the Huang–Rhys factor is 29. That makes the band 0.78 eV wide at half its height in the cold, and 0.86 eV at 300 K. The two states' parabolas cross 0.44 eV up, which is the classical barrier to capture without light. Any error in HSE06's gap passes into these energies.", "At a charge of 0, −3 and −4 at least one starting structure didn't settle, or rearranged the whole cell, and is left out. Where Ni has a partly filled d or f shell, its levels are less sure, since r²SCAN misplaces such a shell. No run was made at a positive charge, since the search stops where PBEsol shows no level of the defect's own for more holes, so such a state isn't ruled out."]}, "run_times": {"this_property": ["Our DFT code, r²SCAN single point (26 atoms, 36 k-points): 19 s on 4 vCPUs (AMD EPYC).", "Our DFT code, r²SCAN single point (26 atoms, 108 k-points): 11 s on 16 vCPUs (AMD EPYC).", "Our DFT code, r²SCAN single point with band energies, 3 runs (26 atoms, 36 k-points): from 8 s (bands at 15 k-points) to 17 s (bands at 33 k-points) on 16 vCPUs (AMD EPYC), summing to 38 s.", "Our DFT code, HSE06 single point with band energies (26 atoms, 16 k-points, bands at 4 k-points): 89 s on 16 vCPUs (AMD EPYC).", "Our DFT code, r²SCAN single point with band energies (26 atoms, 60 k-points, bands at 4 k-points): 8 s on 16 vCPUs (AMD EPYC).", "Our DFT code, r²SCAN DFPT Γ-point phonons, permittivity and Born charges with their ground state (26 atoms, 36 k-points, further k-points of its own for the field's response): 61 s on 16 vCPUs (AMD EPYC).", "pydefect, finite-size charge corrections, 13 runs: 2 to 4 s each on 4 vCPUs, summing to 29 s.", "Its runs, timed or not, include those on the perfect crystal, and any on an element, but not those behind its hull of competing phases."]}}